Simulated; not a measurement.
{"formula": "Dy2S3", "space_group": "Pnma", "property": "relaxed structure and ground state", "method": {"name": "vdW-DF-cx", "program": "VASP 6.6.1", "in_general": "The crystal is relaxed with density functional theory in VASP, a plane-wave PAW code, using vdW-DF-cx, a nonlocal van der Waals functional, with spin. DFT starts from a learned potential's guess (PET-MAD or PET-OMat) where that lies near the starting structure, and from the starting structure too where the guess goes far. A few collinear magnetic orders are tried wherever a moment survives, and the relaxation keeps the starting symmetry unless such an order lowers it. All this is at 0 K, for perfectly ordered crystals, without zero-point energy, spin–orbit coupling or a Hubbard U. VASP gives the energies, forces and stresses, and our own optimiser moves the atoms and the cell, with the stress corrected for the finite cutoff.", "caveats": ["Holding 4f in the core can leave false steps in formation energy against La and Lu, which keep it in the valence. We haven't measured them in vdW-DF-cx. A frozen 4f shell overstates the lanthanides' contraction. In our r²SCAN tests against measured cells, insulators' volumes were typically 2% too large with Pr or Nd and 1 to 2% too small with Dy to Tm, against 0.5% too large with Y, La or Lu.", "Our PAW files hold the 4f electrons of Dy in the core, as those of a trivalent ion, so its 4f moments and levels are left out unless a method treats that shell by name."]}, "notes": ["Dy is calculated as trivalent, with its 4f electrons held in the core, so their moment and levels are left out.", "Holding 4f in the core can leave false steps in formation energy against La and Lu, which keep it in the valence. We haven't measured them in vdW-DF-cx. A frozen 4f shell overstates the lanthanides' contraction. In our r²SCAN tests against measured cells, insulators' volumes were typically 2% too large with Pr or Nd and 1 to 2% too small with Dy to Tm, against 0.5% too large with Y, La or Lu."], "values": {"volume_Å3_per_atom": 20.82, "density_g_per_cm3": 6.72, "formation_energy_eV_per_atom": -2.221, "band_gap_eV": 0.61, "least_direct_gap_eV": 0.62, "magnetic_order_without_4f_moments": "none"}, "structure": {"cell": {"a": 7.206, "b": 3.849, "c": 15.012}, "sites": [["Dy", "4c", 0.1398, 0.25, 0.2041], ["Dy", "4c", 0.2668, 0.25, 0.957], ["S", "4c", 0.0065, 0.25, 0.3911], ["S", "4c", 0.1496, 0.25, 0.7815], ["S", "4c", 0.3764, 0.25, 0.5672]], "relaxed_in": "vdW-DF-cx", "starting_structure": "a measured one from the Crystallography Open Database", "before_relaxation": {"space_group": "Pnma", "cell": {"a": 7.284, "b": 3.881, "c": 15.143}, "sites": [["Dy", "4c", 0.1406, 0.25, 0.2043], ["Dy", "4c", 0.2669, 0.25, 0.9571], ["S", "4c", 0.0093, 0.25, 0.3921], ["S", "4c", 0.1499, 0.25, 0.7816], ["S", "4c", 0.3754, 0.25, 0.567]]}}, "measured": ["Measured at an unlisted temperature: a = 7.284 Å, b = 3.881 Å and c = 15.143 Å (Meetsma et al., Acta Crystallographica C, 1991; COD 2000171). The relaxed volume is 2.7% smaller. In the measured cell, the relaxed fractional coordinates put every atom within 0.03 Å of its measured place."], "notes_on_the_results": {"notes": ["Relaxed Dy₂S₃: space group Pnma, 20 atoms in the primitive cell, 20.82 Å³ per atom, 6.72 g/cm³", "Neighbours: Dy1 has 8 S at 2.71 to 3.00 Å. Dy2 has 7 S at 2.71 to 2.86 Å. S1 has 5 Dy at 2.71 to 3.00 Å. S2 has 5 Dy (2 at 2.71, 1 at 2.77 and 2 at 2.85 Å). S3 has 5 Dy (2 at 2.74, 2 at 2.82 and 1 at 2.84 Å). The shortest Dy–Dy distance is 3.82 Å.", "Formation energy: −2.221 eV per atom, from hcp Dy (space group P6_3/mmc) and orthorhombic S₈ (space group Fddd).", "Magnetism: no moments survive from a start with parallel spins. Dy's 4f moment is left out, since its 4f electrons are held in the core.", "Band gap (vdW-DF-cx): 0.61 eV, indirect, from a point near k = (0.42, 0, 0) to Γ. The least direct gap is 0.62 eV, at Γ. Here k is in the reciprocal axes of the conventional cell."]}, "run_times": {"this_calculation": ["The learned potential PET-OMat, first guess at the structure, which DFT may not use (20 atoms): 9 s on 4 vCPUs (Intel Xeon).", "VASP, vdW-DF-cx single point, 3 runs (20 atoms): from 64 s (60 k-points) to 1.9 min (64 k-points) on 32 vCPUs (AMD EPYC), summing to 4.2 min.", "The learned potential PET-OMat, finite-difference Hessian to precondition DFT's relaxation (20 atoms): 12 s on 4 vCPUs (AMD EPYC).", "VASP, vdW-DF-cx relaxation (20 atoms, 24 k-points, 3 steps): 3.2 min on 32 vCPUs (AMD EPYC).", "VASP, vdW-DF-cx single point with band energies (20 atoms, 48 k-points, bands at 101 k-points): 3.0 min on 32 vCPUs (AMD EPYC).", "Together these used 5.6 vCPU-hours."]}}